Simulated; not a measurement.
{"formula": "BaPb4Cl10", "space_group": "R-3m", "property": "refractive index and optical absorption", "method": {"name": "r²SCAN with spin–orbit coupling, by independent particles, with the shift that would give HSE06's gap without the coupling, and without excitons, local fields or phonons", "program": "dft", "known_error": "In our tests it missed 15 measured gaps of compounds of Tl, Pb or Bi by 0.4 eV on average, mostly too low, and eight refractive indices were 4% too high."}, "notes": ["Each transition is smeared by 0.1 eV, which limits how well an onset is placed.", "In our tests on five halides of Tl or Pb, HSE06's gap with the coupling was 0.4 to 1.0 eV narrower than the measured one.", "The remaining notes are on the crystal's structure and ground state.", "Without spin–orbit coupling, the gap in r²SCAN+rVV10 of a halide of Tl or Pb is typically about 10% too narrow.", "With spin–orbit coupling a gap in r²SCAN+rVV10 is usually too narrow, so it needn't be nearer the real one than the gap without."], "structure": {"cell": {"a": 4.979, "c": 60.575}, "sites": [["Ba", "3a", 0, 0, 0], ["Pb", "6c", 0, 0, 0.1993], ["Pb", "6c", 0, 0, 0.4022], ["Cl", "6c", 0, 0, 0.0528], ["Cl", "6c", 0, 0, 0.1499], ["Cl", "6c", 0, 0, 0.2485], ["Cl", "6c", 0, 0, 0.3523], ["Cl", "6c", 0, 0, 0.4513]], "relaxed_in": "r²SCAN+rVV10", "starting_structure": "a calculated one, made by putting other elements into a structure from the Materials Project or the Crystallography Open Database and relaxing it with the learned potential PET-OMat"}, "values": {"refractive_index_at_long_wavelengths": 2.05, "electronic_permittivity": 4.2, "refractive_index_at_589_nm": 2.13, "birefringence_at_long_wavelengths": 0.002, "birefringence_at_589_nm": 0.001, "abbe_number": 19, "onset_of_direct_absorption_at_1_per_μm_eV": 4.29, "onset_above_band_gap_eV": 0.61, "onset_of_direct_absorption_at_10_per_μm_eV": 4.47, "direct_absorption_at_589_nm_per_μm": 0, "efficiency_of_an_ideal_solar_cell_0.5_μm_thick_by_direct_absorption_percent": 0.0}, "ground_state": {"method": "r²SCAN+rVV10", "program": "dft", "energy_above_hull_meV_per_atom": 34, "magnetic_order": "none"}, "notes_on_the_results": {"notes": ["Every transition is moved up by 0.56 eV, which without the coupling would make the least direct gap 4.79 eV, as in HSE06. The coupling narrows r²SCAN's least direct gap by 1.08 eV, to 3.15 eV, which the shift makes 3.71 eV. It narrows r²SCAN's band gap by 0.92 eV, and the same change turns the 4.60 eV in HSE06 into 3.68 eV.", "Direct absorption that is under 1 per μm, but can still matter in a thick piece, begins at the least direct gap of 3.71 eV.", "The polarisations' onsets lie close together: their spread, from where one reaches 1 per μm to where all do, is 0.02 eV.", "Up to 11 eV, the mean ε₂, smoothed by 0.1 eV, has peaks of 7.0 at 5.1 eV and 6.8 at 7.1 eV.", "Without the coupling, by the same functional and shift, absorption would reach 1 per μm at 5.00 eV, which is 0.40 eV above its band gap of 4.60 eV; the index at 589 nm would be 2.07; the Abbe number would be 23.7; a film's efficiency would be 0.0%."]}, "run_times": {"this_property": ["r²SCAN single point, 2 runs (15 atoms): 8 s (25 k-points) and 23 s (121 k-points) on 4 vCPUs (Intel Xeon).", "r²SCAN single point with band energies, 2 runs (15 atoms, 25 k-points): 10 s (bands at 53 k-points) and 11 s (bands at 41 k-points) on 16 vCPUs (Intel Xeon).", "HSE06 single point with band energies (15 atoms, 16 k-points, bands at 4 k-points): 30 s on 16 vCPUs (Intel Xeon).", "r²SCAN+SOC single point with band energies (15 atoms, 25 k-points, with a search for the band edges over many further k-points): 27 s on 16 vCPUs (Intel Xeon).", "r²SCAN+SOC single point with independent-particle optics (15 atoms, 100 k-points, 2,700-point k-mesh for the optics, 300 bands): 20 min on 16 vCPUs (Intel Xeon).", "r²SCAN single point with independent-particle optics (15 atoms, 100 k-points, 2,700-point k-mesh for the optics, 150 bands): 69 s on 16 vCPUs (Intel Xeon).", "r²SCAN single point with independent-particle optics (15 atoms, 49 k-points, 150 bands, k·p interpolation between the k-points): 70 s on 4 vCPUs (Intel Xeon).", "Together these used 6.1 vCPU-hours."]}}